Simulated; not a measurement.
{"formula": "Ge3As2Se6", "space_group": "R-3m", "property": "band gap", "method": {"name": "HSE06, without phonons or spin–orbit coupling, but for the values that name the coupling", "program": "dft"}, "notes": ["HSE06's band edges were sought on its k-mesh, at points where the ground state's bands lie at or near their edges, and where its own levels pointed to a narrower gap. So a place that symmetry doesn't fix is usually taken from those bands, and is only rough.", "Coordinates of k are in the reciprocal axes of the conventional cell."], "values": {"band_gap_eV": 0.57, "gap_type": "indirect, but nearly direct", "valence_top_at": "near k = (0.05, 0, 0.67)", "conduction_bottom_at": "near k = (0.05, 0.05, 1.5)", "least_direct_gap_eV": 0.59, "least_direct_gap_at": "near k = (0.06, 0, 0.44)", "band_gap_with_spin_orbit_eV": 0.55}, "structure": {"cell": {"a": 3.868, "c": 57.085}, "sites": [["Ge", "3a", 0, 0, 0], ["Ge", "6c", 0, 0, 0.2751], ["As", "6c", 0, 0, 0.4504], ["Se", "6c", 0, 0, 0.0863], ["Se", "6c", 0, 0, 0.1919], ["Se", "6c", 0, 0, 0.3621]], "relaxed_in": "r²SCAN+rVV10", "starting_structure": "a calculated one from the Alexandria database"}, "ground_state": {"method": "r²SCAN+rVV10", "program": "dft", "energy_above_hull_meV_per_atom": 112, "band_gap_eV": 0.39, "magnetic_order": "none"}, "notes_on_the_results": {"notes": ["At their nearest, the two edges' k-points lie 0.13 Å⁻¹ apart.", "The gap with spin–orbit coupling is HSE06's, less the 0.02 eV that the coupling takes from the gap in r²SCAN on this structure."], "on_the_method": {"known_error": "In our tests on 27 semiconductors to which it gave under 1 eV, HSE06 missed the measured gap by 0.2 eV on average."}}, "run_times": {"this_property": ["HSE06 single point with band energies (11 atoms, 64 k-points, bands at 8 k-points): 37 s on 16 vCPUs (AMD EPYC).", "r²SCAN single point, 2 runs (11 atoms): 5 s (49 k-points) and 13 s (196 k-points) on 4 vCPUs (AMD EPYC).", "r²SCAN single point with band energies, 3 runs (11 atoms, 121 k-points): from 9 s (bands at 42 k-points) to 19 s (bands at 65 k-points) on 4 vCPUs (AMD EPYC), summing to 38 s.", "r²SCAN single point with band energies (11 atoms, 121 k-points, bands at 69 k-points): 5 s on 16 vCPUs (AMD EPYC).", "r²SCAN+SOC single point with band energies (11 atoms, 64 k-points, with a search for the band edges over many further k-points): 22 s on 16 vCPUs (AMD EPYC).", "Together these used 21 vCPU-minutes.", "Of these, the runs added for a study of the band edges with spin–orbit coupling (methods run: r²SCAN, r²SCAN+SOC) used 11 vCPU-minutes.", "A calculation may also rest on runs that weren't added for it."]}}